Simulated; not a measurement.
{"formula": "Sr2YbMoO6", "space_group": "P2_1/c", "property": "electronic permittivity and Born charges", "method": {"name": "HSE06 perturbation theory, with the ions held, on the structure from r²SCAN+U (U = 2.7 eV on Mo), in its magnetic order", "program": "dft", "known_error": "In our tests of HSE06 on 15 magnetic insulators, beside four in which it gave no value or didn't finish, the electronic permittivity was typically 6% from the measured one, and no crystal's mean error was much over 10%, except in two compounds of Eu, whose values were 20 and 51% too high, but no tested crystal had a moment on a 4d or 5d metal."}, "notes": ["The indices and the reflectance, at normal incidence, hold well below the gap and above the vibrations, and the polarisability is by Clausius and Mossotti's relation. A single permittivity is a mean over directions, and the single index and the reflectance follow from the mean electronic permittivity. The principal indices are listed lowest first, and the birefringence is their spread.", "Tensors have x along a and y in the plane of a and b, and a Born tensor is that of the atom at its site's listed position, with a row for each direction of the field. An element's sites are numbered in the structure's order.", "The structure's stability wasn't tested in HSE06.", "The values leave out spin–orbit coupling.", "The remaining notes are on the crystal's structure and ground state.", "r²SCAN binds trivalent Yb too weakly, by about 0.6 eV for each Yb atom beyond its usual error, and divalent YbCl₂ by 0.4, in our tests against measurement. It also puts Yb's filled 4f levels too high, which narrows the gap of a compound of divalent Yb or closes it.", "Beside the open 4f shell of trivalent Ce, Eu or Yb, the gap in r²SCAN+U usually opens at the 4f levels, and was 4 to 8 times too narrow in our tests on five oxides.", "r²SCAN+U can choose the wrong magnetic order, or give one to a crystal that really has none."], "caution": "Some of these results are doubtful; see the notes after them.", "structure": {"cell": {"a": 5.761, "b": 5.788, "c": 9.974, "beta": 124.74}, "sites": [["Sr", "4e", 0.2569, 0.0343, 0.752], ["Yb", "2a", 0, 0, 0], ["Mo", "2d", 0.5, 0, 0.5], ["O", "4e", 0.1894, 0.0174, 0.2632], ["O", "4e", 0.2681, 0.694, 0.0354], ["O", "4e", 0.3421, 0.2229, 0.0401]], "relaxed_in": "r²SCAN+U (U = 2.7 eV on Mo)", "starting_structure": "a calculated one from the Open Quantum Materials Database"}, "values": {"electronic_permittivity": 4.56, "refractive_index": 2.14, "principal_refractive_indices": [2.121, 2.127, 2.157], "birefringence": 0.036, "reflectance_below_the_gap": 0.131, "electronic_polarisability_Å3_per_formula_unit": 17.7, "electronic_permittivity_tensor": [[4.53, 0, -0.03], [0, 4.5, 0], [-0.03, 0, 4.65]], "born_charges_e": [{"site": "Sr", "mean": 2.51, "tensor": [[2.59, -0.2, -0.07], [-0.08, 2.5, 0.03], [0.04, 0.09, 2.46]]}, {"site": "Yb", "mean": 4.58, "tensor": [[4.65, -0.27, 0.48], [0.37, 4.47, 0.06], [-0.44, 0.17, 4.62]]}, {"site": "Mo", "mean": 6.55, "tensor": [[6.92, 0.39, -0.42], [0.65, 6.55, -0.22], [0.09, -0.07, 6.17]]}, {"site": "O1", "mean": -2.65, "tensor": [[-1.91, -0.08, -0.33], [-0.15, -1.63, 0.17], [-0.3, 0.06, -4.42]]}, {"site": "O2", "mean": -2.77, "tensor": [[-3.53, 1.44, 0.25], [1.49, -2.99, -0.18], [0.23, -0.12, -1.78]]}, {"site": "O3", "mean": -2.65, "tensor": [[-2.92, -1.21, 0.12], [-1.33, -3.38, 0.25], [0.21, 0.25, -1.66]]}]}, "ground_state": {"method": "r²SCAN+U", "program": "dft", "energy_above_hull_meV_per_atom": 0, "magnetic_order": "ferrimagnetic"}, "notes_on_the_results": {"notes": ["Where the gap without exact exchange is narrow or closed, as it is here, HSE06's electronic permittivity can be far off.", "The remaining notes are on the crystal's structure and ground state.", "A further run with spin–orbit coupling ended with markedly other moments than the ground state's, which may or may not be the coupling's doing."]}, "run_times": {"this_property": ["HSE06 single point (20 atoms, 36 k-points, spin-polarised): 34 min on 16 vCPUs (Intel Xeon).", "HSE06 DFPT permittivity and Born charges with their ground state (20 atoms, 36 k-points, 144-point k-mesh for the field's response in a reduced basis, 2×2×2 k-mesh for the exact exchange in that response, spin-polarised): 4.1 h on 32 vCPUs (Intel Xeon).", "Together these used 141 vCPU-hours."]}}